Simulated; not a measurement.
{"series": "NiCl* → Ni* + Cl* on δ-Ni₂Si(100)", "what_changes": "the layer that covers the face", "about": "These values are gathered from the members' own records, and the series may have further members that aren't given here. A pair of members is compared in the methods that have both. The methods disagree on it if two put it in opposite orders, each by more than any stated margin, and it's otherwise too close to tell if one is within that margin. Signs are counted likewise. A percentage is null where the mean size is within the margin. Agreement between methods doesn't show that they're right.", "quantities": [{"quantity": "the top above the reactants, in eV", "methods_and_checks": ["Plane-wave PAW DFT. rev-vdW-DF2 made the structures and vibrations, from starts that learned potentials proposed, and r²SCAN+rVV10, optB88-vdW and RPBE are single points on those structures. optB88-vdW is close kin to rev-vdW-DF2, so their agreement shows little. RPBE has no dispersion, so it binds large fragments too weakly, to the slab and to each other. A star marks what is adsorbed. Energies are electronic, with no zero-point energy unless they say so. PET-MAD ran with D3 dispersion. A covered cell keeps its whole layer, and no barrier to getting through that is counted. Against 15 barriers of small molecules on Ru, Rh, Ir and NiAl, derived from measurements (three are those of functionals that match molecular beams, one of them RPBE), the mean absolute error was 0.41 eV (46% of the mean size) in rev-vdW-DF2, 0.50 (55%) in r²SCAN+rVV10, 0.35 (39%) in optB88-vdW and 0.16 (18%) in RPBE. On average rev-vdW-DF2 put the 7 from the gas 0.56 eV (77%) too low, the 5 splittings on the surface 0.29 eV (31%) too low and the 3 recombinations 0.28 eV (22%) too high. In rev-vdW-DF2, 29 differences between them of over 0.2 eV (0.87 on average) were 58% off, and 86% had the right sign. So rev-vdW-DF2 missed our pass mark (0.2 eV and 25%, with differences under 50% off and 85% right in sign). RPBE met it. Trends between faces are barely tested. No measured case had a halogen, a precursor or a large ligand, or was on Mo or a silicide. That check is of clean faces. Among spectators only two values were checked, water's binding among O on Ru and CO's barrier to burning among O on Rh (with 0.44 of a layer, against the measured 0.5), and the mean absolute error was 0.18 eV (20% of the mean size) in rev-vdW-DF2, 0.33 (37%) in r²SCAN+rVV10, 0.18 (21%) in optB88-vdW and 0.27 (30%) in RPBE. These are too few for a pass."], "members": [{"member": "none", "rev-vdW-DF2": 0.25, "r²SCAN+rVV10": 0.35, "optB88-vdW": 0.2, "RPBE": 0.21}, {"member": "Si*, 16 in the cell, or 15.3 a nm²", "note": "Its own record lists doubts.", "rev-vdW-DF2": 0.55, "r²SCAN+rVV10": 0.69, "optB88-vdW": 0.47, "RPBE": 0.51}], "agreement": {"margin": 0.05, "all methods but RPBE": {"on_each_member's_sign": {"agree": 2, "disagree": 0}, "on_each_pair's_order": {"agree": 1, "disagree": 0}}, "all methods": {"on_each_member's_sign": {"agree": 2, "disagree": 0}, "on_each_pair's_order": {"agree": 1, "disagree": 0}}, "r²SCAN+rVV10 against rev-vdW-DF2": {"on_each_member's_sign": {"agree": 2, "disagree": 0}, "on_each_pair's_order": {"agree": 1, "disagree": 0}, "mean_difference": 0.12, "mean_absolute_difference_as_percent_of_the_mean_size": 30.0, "mean_absolute_difference_in_changes_between_members_as_percent_of_their_mean_size": 13.3}, "optB88-vdW against rev-vdW-DF2": {"on_each_member's_sign": {"agree": 2, "disagree": 0}, "on_each_pair's_order": {"agree": 1, "disagree": 0}, "mean_difference": -0.065, "mean_absolute_difference_as_percent_of_the_mean_size": 16.3, "mean_absolute_difference_in_changes_between_members_as_percent_of_their_mean_size": 10.0}, "RPBE against rev-vdW-DF2": {"on_each_member's_sign": {"agree": 2, "disagree": 0}, "on_each_pair's_order": {"agree": 1, "disagree": 0}, "mean_difference": -0.04, "mean_absolute_difference_as_percent_of_the_mean_size": 10.0, "mean_absolute_difference_in_changes_between_members_as_percent_of_their_mean_size": 0.0}}}]}